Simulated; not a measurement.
{"formula": "Rh2SbTe2", "space_group": "P6_3/mmc", "property": "orbital make-up of the electronic states", "method": {"name": "r²SCAN+rVV10, with Löwdin's projections of the states", "program": "our DFT code", "known_error": "In our tests on 61 crystals, our DFT code and VASP agreed within 0.05 eV on a centre and 1 point on a share nine times in ten, but another choice of orbitals often changes a share by 10 to 60% of itself, and typically moves a centre by 0.1 eV, or by 0.3 for an early metal's d and 0.7 for a metal's p."}, "notes": ["Our DFT code projects the states on free atoms' orbitals, made orthogonal by Löwdin's method, and our own script averages over energy, so counts and shares are approximate.", "A shell's centre is the mean energy of the middle 80% of its filled states, over all its element's atoms, and its marks are the means around their 10% and 90% points. Its count includes its share of the bonds, so a formally empty shell has one too.", "Energies are from the Fermi level, and states are counted down to −12 eV, or −17 for Sb 5s, Sb 5p, Te 5s and Te 5p. A shell may have gaps between its marks, so its centre is a mean and needn't be a level. Weight in a distant band can pull a mark far out, and the centre too.", "Densities of states are of both spins, and are converged to about 5%, except beside narrow peaks and in dips. Those at the Fermi level are averaged over about 0.1 eV, so beside a steep edge they take in its tail.", "The rest of the states lies in shells that aren't named, such as most elements' outer s, or in no orbital, as between the atoms. Most metals' empty p shells aren't projected on, so their neighbours' counts and shares take in part of that weight.", "These states are calculated without spin–orbit coupling, which would split Sb 5p and Te 5p."], "values": {"filled_shells": {"Rh 4d": {"electrons_per_atom": 8.4, "centre_eV": -2.82, "lower_mark_eV": -5.0, "upper_mark_eV": -1.1}, "Sb 5s": {"electrons_per_atom": 1.6, "centre_eV": -10.07, "lower_mark_eV": -11.1, "upper_mark_eV": -5.5}, "Sb 5p": {"electrons_per_atom": 3.2, "centre_eV": -4.0, "lower_mark_eV": -6.2, "upper_mark_eV": -1.0}, "Te 5s": {"electrons_per_atom": 1.8, "centre_eV": -11.69, "lower_mark_eV": -12.7, "upper_mark_eV": -7.1}, "Te 5p": {"electrons_per_atom": 4.0, "centre_eV": -3.45, "lower_mark_eV": -5.7, "upper_mark_eV": -0.8}}, "states_at_the_fermi_level_per_eV_per_atom": 0.4, "mean_states_per_eV_per_atom_in_ranges_from_the_fermi_level": {"−1.5 to 0 eV": 0.69, "−0.3 to 0 eV": 0.4, "0 to 0.3 eV": 0.41, "0 to 1.5 eV": 0.45}, "shares_at_the_fermi_level_percent": {"Te 5p": 43, "Rh 4d": 37, "Sb 5p": 14, "Te 5s": 2, "Sb 5s": 1, "the rest": 4}, "states_at_the_fermi_level_per_eV_per_atom_of_its_element": {"Rh 4d": 0.36, "Sb 5s": 0.015, "Sb 5p": 0.27, "Te 5s": 0.02, "Te 5p": 0.42}}, "structure": {"cell": {"a": 3.94, "c": 16.426}, "sites": [["Rh", "4e", 0, 0, 0.1648], ["Sb", "2c", "1/3", "2/3", 0.25], ["Te", "4f", "1/3", "2/3", 0.5813]], "relaxed_in": "r²SCAN+rVV10", "starting_structure": "a calculated one from the Alexandria database"}, "ground_state": {"method": "r²SCAN+rVV10", "program": "our DFT code", "energy_above_hull_meV_per_atom": 46, "magnetic_order": "none"}, "notes_on_the_results": {"notes": ["Within 1.5 eV of the Fermi level the density of states, per eV and atom and averaged over about 0.1 eV, is highest (1.02) at −0.95 eV. It stays above half of that from −2.33 to −0.58 eV, which reaches beyond those 1.5 eV. Within 1.5 eV of the Fermi level it is lowest (0.39) at −0.10 eV."]}, "run_times": {"this_property": ["Our DFT code, r²SCAN+rVV10 single point with density of states (10 atoms, 300 k-points, 1,444-point k-mesh for the density of states): 18 s on 16 vCPUs (AMD EPYC)."]}}